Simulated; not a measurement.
{"material": "Fm-3m Pd(111) on Pbam Y₄C₅(010)", "family": "joints between two conductors", "design": {"substrate": "Y4C5", "film": "Pd", "fit": 1}, "method": "One abrupt interface between two stoichiometric slabs in vacuum, at 0 K, with the film strained to the substrate. Indices are on the axes of each space group's standard setting. Each crystal was relaxed beforehand in r²SCAN+rVV10 in VASP. The learned potential PET-MAD ranked its faces and endings, and with D3 chose the arrangement, and but for magnetic metals and some other magnets set the film's thinning and inner displacements and each slab's far face, which DFT holds as they are. r²SCAN+rVV10 in our DFT code (PAW, 480 eV, dipole correction) relaxed up to 6 Å on each side of the interface, and the same atoms of each slab alone, for up to three pairs of endings. The values are those of the pair with the highest work of separation less the cost of its two cuts, which is the potential's less what the bare slabs gain in DFT.", "check_against_measurements": {"summary": "The works were compared with published values for 30 pairs. The 6 pairs of solid elements, whose values rest on estimated surface energies, were 0.27 J/m² off (root mean square), but the 24 of a metal on a carbide, nitride or boride, mostly measured as liquid drops and then raised by 28% (the median by which the solid metals' calculated surface energies exceed their liquids' measured surface tensions), were 1.3 J/m² too high on average, and their differences hardly beat predicting none (1.15 against 1.26 J/m²). The work functions of 41 faces, nearly all of elements, were 0.31 eV off, and 0.11 eV too low on average. Works between other compounds, and the distance, are unchecked. About a fifth of the library was added after this comparison: most of its magnets, ordered alloys and semimetals, every crystal of over 24 atoms, and those with Pr, Nd or a noble gas.", "properties": {"work of separation": {"bar": "missed, with an error in a change of 1.18 J/m², against a bar of 0.45 and 1.44 for predicting no change", "least_change_taken_as_resolved": "1.45 J/m²"}, "contact potential": {"bar": "missed, with an error in a change of 0.41 eV, against a bar of 0.30 and 0.82 for predicting no change", "least_change_taken_as_resolved": "0.45 eV"}}}, "warnings": ["Nothing tests how far the two crystals would react in time, or whether this interface could be grown. Other faces, endings or oxygen contents can give very different values."], "substrate": {"formula": "Y4C5", "space_group": "Pbam", "lattice_lengths_A": [6.567, 11.939, 3.661], "face": "(010)", "cells_in_the_ending": 1, "outer_planes_before_relaxing": "C, Y at 0.5 Å, C at 0.9 Å, C at 1.3 Å", "on_the_relaxed_bare_face": "each element's outermost atom lies at a depth of 0.0 Å for C and 0.3 Å for Y", "bare_work_function_eV": 3.02}, "film": {"formula": "Pd", "space_group": "Fm-3m", "lattice_lengths_A": [3.897, 3.897, 3.897], "face": "(111)", "cells_in_the_ending": 1, "outer_planes_before_relaxing": "Pd, Pd at 2.3 Å", "note": "The lattice lengths are the unstrained crystal's, and the bare levels the strained film's.", "bare_work_function_eV": 5.27}, "fit": "7 cells of Pd(111) on 2 of Y₄C₅(010), with [12-3] along [001], in 48.1 Å² and 78 atoms; the film is strained by +4.0% and +0.4% in the plane and −1.8% along its normal", "values": {"work_of_separation_J_per_m2": 3.57, "shortest_distance_across_A": 2.0, "contact_potential_eV": 2.25}, "standard_errors": {}, "definitions": {"work_of_separation_J_per_m2": "The energy to part the interface into two relaxed slabs, with the film still strained.", "shortest_distance_across_A": "The shortest distance between an atom of the substrate and one of the film.", "contact_potential_eV": "The film's work function less the substrate's, on the bare faces that join."}, "search": ["the learned potential PET-MAD, with D3's dispersion, relaxed 32 placings of 2 pairs of endings, and has a work of separation of 3.79 J/m² for this one", "Y₄C₅ ends, before relaxing and in one cell of its face, in C, Y at 0.5 Å, C at 0.9 Å, C at 1.3 Å"], "other_endings": ["in the same DFT with Y₄C₅ ending in Y, C at 0.5 Å, Y at 1.0 Å, C at 2.4 Å, which ranks 0.13 J/m² behind: contact potential +2.11 eV and work of separation 3.49 J/m², with a bare work function of 3.16 eV for Y₄C₅ and Pd–C nearest across (its joined cell's furthest atom, of Pd, moved 0.57 Å)"], "bonding": "shortest distance across 2.00 Å (Pd–C, the film's atom first); contacts within 1.17 times their covalent radii and 0.7 Å of both atoms' shortest: Pd–C 14.6 per nm² at 2.00–2.28 Å, Pd–Y 6.2 per nm² at 2.57–2.83 Å", "structure": {"cell_A": [[-7.323, 0.0, 0.0], [-3.661, -6.567, 0.0], [0.0, 0.0, 36.0]], "symbols": "Y C Y C Y C C Y C Y C Y C Y C C Y C Y C Y C Y C C Y C Y C Y C Y C C Y C Pd Pd Pd Pd Pd Pd Pd Pd Pd Pd Pd Pd Pd Pd Pd Pd Pd Pd Pd Pd Pd Pd Pd Pd Pd Pd Pd Pd Pd Pd Pd Pd Pd Pd Pd Pd Pd Pd Pd Pd Pd Pd", "substrate_atoms": 36, "positions_from_the_learned_potential_A": [[-5.5, -1.56, 6.55], [-3.66, -0.08, 7.05], [-5.49, -4.99, 7.44], [-5.49, -2.56, 8.75], [-7.32, -0.71, 9.37], [-5.49, -5.61, 9.71], [-5.49, -2.37, 10.08], [-7.32, -3.99, 10.54], [-5.49, -5.91, 11.02], [-5.5, -1.72, 12.41], [-7.29, -3.29, 12.92], [-5.49, -4.95, 13.36], [-5.4, -0.28, 14.46], [-7.29, -2.86, 15.4], [-5.49, -4.5, 15.71], [-5.51, -1.27, 15.27], [-7.39, -6.1, 16.32], [-5.38, -4.35, 17.05], [-1.84, -1.56, 6.55], [-7.33, -0.08, 7.05], [-9.15, -4.99, 7.44], [-1.83, -2.56, 8.75], [-3.66, -0.71, 9.37], [-9.15, -5.61, 9.71], [-1.83, -2.37, 10.08], [-3.66, -3.99, 10.54], [-9.16, -5.91, 11.02], [-1.84, -1.71, 12.4], [-3.7, -3.29, 12.91], [-9.14, -4.83, 13.3], [-1.83, -0.86, 14.83], [-3.68, -2.82, 15.41], [-9.17, -4.39, 15.7], [-1.82, -1.19, 16.08], [-3.6, -6.12, 16.24], [-9.26, -4.12, 17.01], [-7.41, -1.98, 29.45], [-7.9, -3.53, 27.24], [-8.4, -5.07, 25.07], [-7.3, -1.91, 22.9], [-7.78, -3.38, 20.68], [-1.58, -2.09, 17.86], [-6.88, -4.8, 29.45], [-7.38, -6.34, 27.24], [-4.21, -1.32, 25.07], [-6.8, -4.73, 22.88], [-7.3, -6.27, 20.71], [-8.37, -4.94, 18.62], [-4.79, -2.92, 29.45], [-5.29, -4.46, 27.24], [-5.78, -6.01, 25.07], [-4.67, -2.87, 22.89], [-5.18, -4.37, 20.69], [-6.27, -3.09, 18.38], [-4.27, -5.73, 29.45], [-1.11, -0.71, 27.24], [-1.6, -2.25, 25.07], [-4.2, -5.68, 22.9], [-1.05, -0.68, 20.69], [-5.66, -5.91, 18.52], [-2.18, -3.86, 29.45], [-10.0, -5.4, 27.24], [-6.83, -0.38, 25.07], [-9.4, -3.78, 22.88], [-9.94, -5.33, 20.75], [-3.65, -4.01, 18.29], [-5.32, -0.11, 29.45], [-5.81, -1.65, 27.24], [-6.31, -3.19, 25.07], [-5.22, -0.04, 22.91], [-5.66, -1.61, 20.74], [-6.71, -0.38, 18.63], [-2.7, -1.04, 29.45], [-3.2, -2.59, 27.24], [-3.69, -4.13, 25.07], [-2.61, -1.0, 22.89], [-3.04, -2.54, 20.59], [-4.17, -1.24, 18.43]], "relaxed_positions_A": [[-5.5, -1.56, 6.55], [-3.66, -0.08, 7.05], [-5.49, -4.99, 7.44], [-5.49, -2.56, 8.75], [-7.32, -0.71, 9.37], [-5.49, -5.61, 9.71], [-5.49, -2.37, 10.08], [-7.32, -3.99, 10.54], [-5.49, -5.91, 11.02], [-5.49, -1.75, 12.42], [-7.3, -3.33, 12.94], [-5.48, -4.98, 13.37], [-5.45, -0.33, 14.49], [-7.29, -2.89, 15.37], [-5.49, -4.52, 15.73], [-5.51, -1.3, 15.34], [-7.39, -6.14, 16.35], [-5.4, -4.36, 17.08], [-1.84, -1.56, 6.55], [-7.33, -0.08, 7.05], [-9.15, -4.99, 7.44], [-1.83, -2.56, 8.75], [-3.66, -0.71, 9.37], [-9.15, -5.61, 9.71], [-1.83, -2.37, 10.08], [-3.66, -3.99, 10.54], [-9.16, -5.91, 11.02], [-1.83, -1.73, 12.39], [-3.69, -3.32, 12.94], [-9.16, -4.87, 13.3], [-1.84, -0.8, 14.76], [-3.69, -2.86, 15.4], [-9.16, -4.44, 15.69], [-1.81, -1.24, 15.98], [-3.61, -6.16, 16.3], [-9.25, -4.14, 17.0], [-7.41, -1.97, 29.51], [-7.91, -3.51, 27.3], [-8.4, -5.05, 25.13], [-7.31, -1.89, 22.96], [-7.77, -3.36, 20.73], [-1.56, -2.04, 17.82], [-6.89, -4.78, 29.51], [-7.39, -6.32, 27.3], [-4.22, -1.3, 25.13], [-6.8, -4.7, 22.93], [-7.3, -6.23, 20.75], [-8.36, -4.88, 18.63], [-4.8, -2.9, 29.51], [-5.29, -4.45, 27.3], [-5.79, -5.99, 25.13], [-4.67, -2.85, 22.94], [-5.16, -4.33, 20.74], [-6.24, -3.08, 18.41], [-4.27, -5.72, 29.51], [-1.11, -0.7, 27.3], [-1.6, -2.24, 25.13], [-4.2, -5.67, 22.95], [-1.06, -0.66, 20.73], [-5.66, -5.86, 18.57], [-2.18, -3.84, 29.51], [-10.0, -5.39, 27.3], [-6.83, -0.36, 25.13], [-9.4, -3.76, 22.93], [-9.93, -5.29, 20.79], [-3.63, -4.0, 18.31], [-5.32, -0.09, 29.51], [-5.82, -1.63, 27.3], [-6.31, -3.18, 25.13], [-5.22, -0.01, 22.96], [-5.67, -1.59, 20.79], [-6.69, -0.35, 18.68], [-2.7, -1.03, 29.51], [-3.2, -2.57, 27.3], [-3.69, -4.12, 25.13], [-2.62, -0.97, 22.93], [-3.04, -2.51, 20.63], [-4.15, -1.2, 18.5]], "largest_force_eV_per_A": 0.047}, "run_times": ["structure search with the learned potential PET-MAD and D3 (78 atoms): 188 s on 16 vCPUs (AMD EPYC).", "r²SCAN+rVV10 relaxation of a slab in our DFT code, 6 runs (36 to 78 atoms): 50 to 438 s each on 16 vCPUs (Intel Xeon).", "r²SCAN+rVV10 single point of a slab in our DFT code, 5 runs (36 to 78 atoms): 49 to 318 s each on 16 vCPUs (Intel Xeon)."]}